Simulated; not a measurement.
{"formula": "La2Rh4IrB4", "space_group": "Fmmm", "property": "Mössbauer parameters", "of": {"nucleus": "193Ir"}, "method": {"name": "r²SCAN", "program": "dft", "known_error": "These runs use's own PAW data, which differ from the ground state's."}, "notes": ["Spin–orbit coupling is left out, which can move the gradients at and beside Ir. In our tests it moved some heavy elements' by next to nothing, and Bi's in Bi₂Se₃ by over half.", "Where the asymmetry is near 1, the signs and Vzz's axis say little."], "values": {"sites": {"Ir": {"isomer_shift_mm_per_s": 0.48, "quadrupole_splitting_mm_per_s": 3.51, "Vzz_1e21_V_per_m2": 20.2, "asymmetry": 0.91, "Vzz_axis": "along a"}}}, "structure": {"cell": {"a": 5.524, "b": 10.036, "c": 11.33}, "sites": [["La", "8i", 0, 0, 0.3569], ["Rh", "8e", 0.25, 0.25, 0], ["Rh", "8f", 0.25, 0.25, 0.25], ["Ir", "4a", 0, 0, 0], ["B", "16m", 0, 0.1617, 0.1294]], "relaxed_in": "r²SCAN", "starting_structure": "a calculated one from the Open Quantum Materials Database"}, "ground_state": {"method": "r²SCAN", "program": "dft", "energy_above_hull_meV_per_atom": 0, "magnetic_order": "none"}, "notes_on_the_results": {"notes": ["The parameters are for atoms at rest. Velocities are for the γ ray of 73 keV. The splitting has the sign of eQVzz, for the ground level's tabulated quadrupole moment Q of +751 mb (Stone, IAEA, INDC(NDS)-0833, 2021).", "By Löwdin's projections in the DFT code, Ir's d orbitals hold 7.80 electrons, and dxy + dx²−y² − (dxz + dyz)/2 − dz² is −0.29, with z along the axis of Vzz. These counts move charge from anions to cations, so they compare only between sites with like neighbours, and to about 0.03 electron. A positive imbalance makes Vzz more positive, but uneven p orbitals, which aren't counted, often outweigh it.", "The isomer shift is against Ir metal, from the density at the nucleus by a straight line that is fitted to the measured shifts of 7 sites. So few sites make the known error itself unsure, and five of them are complex ions, which we calculated in salts of our own choice."]}, "run_times": {"this_property": ["r²SCAN single point with electric field gradients (11 atoms, 1,372 k-points): 67 s on 4 vCPUs (Intel Xeon).", "r²SCAN single point with electric field gradients on a coarser k-mesh as a check (11 atoms, 640 k-points): 26 s on 4 vCPUs (Intel Xeon).", "r²SCAN single point (11 atoms, 640 k-points): 15 s on 16 vCPUs (AMD EPYC).", "Together these used 10 vCPU-minutes."]}}